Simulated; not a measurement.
{"formula": "SrGeP2", "space_group": "I-42d", "property": "relaxed structure and formation energy", "method": {"name": "r²SCAN", "program": "dft", "known_error": "On compounds other than oxides and halides in our tests, it missed measured formation enthalpies by 0.06 eV per atom and volumes by 1.6% on average. Its competing phases and elements may have used any of our builds. Put on one zero, their energies agreed within 0.13 meV per atom in nine of ten, but about one magnetic run in fifty ended in another state."}, "notes": ["A learned potential took the relaxation's first steps, and DFT finished it. No distortion of lower symmetry was looked for, except any that an order of spins or orbitals brings, so the crystal may be unstable against one.", "The hull is built from a list of measured and predicted phases of these elements, in the same method. Most of those were relaxed by a learned potential and then loosely by DFT, which in a few left the potential's cell as it was.", "The formation energy is relative to fcc Sr (ferromagnetic in r²SCAN, unlike the real metal; the moments lower that metal by about 8 meV per Sr atom), diamond Ge and black P (measured enthalpies usually start from red P or else from white P, which lies higher).", "Our list of phases has no other structure of this formula, so none was compared."], "values": {"formation_energy_eV_per_atom": -0.679, "energy_above_hull_meV_per_atom": 63, "cohesive_energy_eV_per_atom": 3.79, "band_gap_eV": 0.96, "gap_is_direct": false, "least_direct_gap_eV": 1.63, "density_g_per_cm3": 3.79, "volume_Å3_per_atom": 24.32, "magnetic_order": "none", "dimensions_of_bonding": 3, "is_polar": false, "nearest_neighbours_Å": {"Ge–P": 2.32, "Sr–P": 3.07}, "neighbours": {"Sr": "8 P (4 at 3.07 and 4 at 3.67 Å)", "Ge": "4 P at 2.32 Å [GeP₄, with angles of 101 and 129°]", "P": "2 Ge at 2.32 Å (120° apart) and 4 Sr (2 at 3.07 and 2 at 3.67 Å)"}, "lowest_mixture_of_other_formulas": [{"formula": "Sr3Ge2P4", "space_group": "P2_1/c", "share_of_atoms": 0.45, "formation_energy_eV_per_atom": -0.951, "structure_is_from": "the Materials Project"}, {"formula": "SrP3", "space_group": "C2/m", "share_of_atoms": 0.4, "formation_energy_eV_per_atom": -0.784, "structure_is_from": "the Materials Project"}, {"formula": "Ge", "share_of_atoms": 0.15}], "energy_above_that_mixture_meV_per_atom": 63}, "structure": {"cell": {"a": 6.961, "c": 8.03}, "sites": [["Sr", "4a", 0, 0, 0], ["Ge", "4b", 0, 0, 0.5], ["P", "8d", 0.3332, 0.25, 0.125]], "relaxed_in": "r²SCAN", "before_relaxation": {"source": "a calculated one from the Alexandria database", "space_group": "I-42d", "cell": {"a": 6.999, "c": 8.075}, "sites": [["Sr", "4a", 0, 0, 0], ["Ge", "4b", 0, 0, 0.5], ["P", "8d", 0.3315, 0.25, 0.125]]}}, "notes_on_the_results": {"notes": ["Through its 8 P, Sr shares faces with 4 Sr, edges with 6 Ge, and corners with 12 Sr and 4 Ge. Through its 4 P, Ge shares edges with 6 Sr, and corners with 4 Sr and 4 Ge (Ge–P–Ge 120°).", "The relaxed crystal is itself among the listed phases, one built by analogy.", "No moments survive from a start with parallel spins.", "The band gap is indirect, from Γ to a point near k = (0.65, 0, 0). The least direct gap lies at Γ. Here k is in the reciprocal axes of the conventional cell.", "At its size, the gap in r²SCAN is typically 20 to 40% too narrow, by our tests, and can be under half the real one."]}, "run_times": {"relaxation_and_ground_state": ["The learned potential PET-MAD, first guess at the structure, which DFT may not use (8 atoms): 13 s on 4 vCPUs (AMD EPYC).", "r²SCAN single point, 2 runs (8 atoms): 10 s (75 k-points, spin-polarised) and 10 s (192 k-points) on 4 vCPUs (AMD EPYC).", "r²SCAN relaxation (8 atoms, 75 k-points, 5 steps): 16 s on 4 vCPUs (AMD EPYC).", "r²SCAN single point with band energies, 3 runs (8 atoms, 75 k-points): from 9 s (bands at 17 k-points) to 14 s (bands at 60 k-points) on 4 vCPUs (AMD EPYC), summing to 32 s.", "Together these used 5.4 vCPU-minutes."]}}